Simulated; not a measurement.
{"property": "migration barrier of a dopant or an impurity", "host": "W", "host_structure": "bcc", "guest": "Mg", "defect": "Mg on a site of W, paired with a vacancy of W", "definition": "The highest point of the lowest path that was found on which the guest can travel without end in at least one direction, counted from the defect's lowest form (a form is a relaxed local minimum). As for diffusion in equilibrium, the path needn't pass through that form, though a guest that starts there has to get out of it first. Only paths on which the vacancy stays within 4.5 Å of the guest's site count, so the path has any way that the vacancy needs round the guest as well as their exchange. It leaves out the energy to form the vacancy.", "method": "Plane-wave PAW DFT in our DFT code, on the host's r²SCAN lattice, with the supercell fixed and all atoms free. Forms were relaxed from many starts and joined by climbing-image elastic bands, in r²SCAN at 420 eV, in 128 sites with 2×2×2 k-points. In all it took 11 relaxations and 11 bands in r²SCAN. r²SCAN's barrier is from single points on the deciding structures, at 520 eV with 4×4×4 k-points. It has no spin polarisation. There is no zero-point, thermal, spin–orbit or added dispersion term.", "known_errors": "r²SCAN missed 10 measured activation energies of solutes in Cu and Al by 0.23 eV on average (at worst 0.56 too low). No other host was checked. The search can miss a lower form or path. A second one, with other random starts and twice the effort, moved 3 of 97 barriers by over 0.1 eV. VASP, on the same structures, came within 0.02 eV of 18 r²SCAN barriers of closed-shell defects in hosts with a gap, on average, and 0.11 at worst.", "migration_barrier_eV": {"r2SCAN": 1.93}, "r2SCAN_barrier_is_for_travel": "in all three dimensions", "highest_hop_in_which_the_guest_moves": {"top_over_the_lowest_form_eV": {"r2SCAN": 0.68}, "top_over_its_own_lower_end_in_r2SCAN_as_relaxed_eV": 0.7}, "diffusion_by_thermal_vacancies": {"about": "The activation energy is the formation energy, less the binding (positive if they attract), plus the migration barrier, all in r²SCAN.", "r2SCAN_vacancy_formation_eV": 3.67, "r2SCAN_binding_of_the_lowest_pair_eV": 0.22, "r2SCAN_activation_energy_eV": 5.38}, "directions": {"about": "These are r²SCAN's as relaxed, and those by extent count from form A. Directions and planes are in the conventional cell, and stand for their equivalents, which together may span more dimensions than one path does. All but the lowest had a lighter search, and so are upper bounds.", "r2SCAN_barriers_by_extent_of_travel_eV": {"in all three dimensions": 1.75}}, "path": {"about": "Structures and energies here are r²SCAN's as relaxed, before the final single points, and energies count from form A. A letter stands for all of a form's copies by symmetry, and a hop may be taken either way. Up to five of the lowest forms are listed, with those on the path. Other atoms than those named may lie well off their sites.", "forms": {"A": {"r2SCAN_energy_eV": 0.0, "is": "Mg on a site of W, with a site of W empty 2.7 Å from its own. Nearest to the guest are 10 W at 2.75 to 3.03 Å and 3 W at 3.26 Å."}, "B": {"r2SCAN_energy_eV": 0.29, "is": "Mg on a site of W, with a site of W empty 4.5 Å from its own. Nearest to the guest are 8 W at 2.78 to 2.79 Å and 6 W at 3.13 to 3.15 Å."}, "C": {"r2SCAN_energy_eV": 0.68, "is": "Mg on a site of W, with a site of W empty 3.2 Å from its own. Nearest to the guest are 8 W at 2.79 Å and 5 W at 3.13 to 3.14 Å."}}, "hops": [{"hop": 1, "between": ["A", "B"], "largest_moves": "W by 2.7 Å", "r2SCAN_energies_along_it_eV": [0.0, 0.75, 1.68, 1.75, 1.53, 0.93, 0.29], "is_the_highest": true}, {"hop": 2, "between": ["A", "A"], "largest_moves": "Mg by 2.3 Å", "r2SCAN_energies_along_it_eV": [0.0, 0.19, 0.57, 0.7, 0.55, 0.19, 0.0]}], "a_sequence_of_hops_that_repeats": [1, 1, 2], "at_the_highest_saddle": "Nearest to the guest are 14 W at 2.74 to 3.23 Å."}, "r2SCAN_as_relaxed_by_sites_in_the_supercell_eV": {"128": 1.75}, "structures": {"about": "The cells are the host's r²SCAN ones. The atoms are those within 4.5 Å of the guest, in Å from it, as r²SCAN relaxed them. The saddle needn't lie beside the lowest form.", "space_group": "Im-3m (229)", "conventional_cell_ang": [[3.169, 0.0, 0.0], [0.0, 3.169, 0.0], [0.0, 0.0, 3.169]], "supercell_ang": [[0.0, 12.676, 0.0], [12.676, 0.0, 0.0], [0.0, 0.0, -12.676]], "lowest_form": ["Mg 0.00 0.00 0.00", "W 1.51 -1.74 -1.51", "W 1.51 1.51 1.74", "W -1.74 1.51 -1.51", "W 1.49 -1.70 1.70", "W -1.70 -1.70 -1.49", "W -1.70 1.49 1.70", "W -1.70 -1.70 1.70", "W 3.03 -0.11 0.11", "W -0.11 -0.11 -3.03", "W -0.11 3.03 0.11", "W -0.11 -3.25 0.11", "W -0.11 -0.11 3.25", "W -3.25 -0.11 0.11", "W 3.03 -0.10 -3.03", "W 3.03 3.03 0.10", "W -0.10 3.03 -3.03", "W 3.06 -3.30 0.12", "W -0.12 -3.30 -3.06", "W 3.06 -0.11 3.30", "W -0.12 3.06 3.30", "W -3.30 -0.12 -3.06", "W -3.30 3.06 0.12"], "highest_saddle": ["Mg 0.00 0.00 0.00", "W 1.51 -1.72 -1.51", "W -1.71 1.54 -1.53", "W 1.53 1.54 1.71", "W -1.68 1.53 1.68", "W -1.71 -1.68 -1.51", "W 1.51 -1.68 1.71", "W -1.69 -1.66 1.69", "W -0.08 3.06 0.08", "W -0.15 -0.10 -3.08", "W 3.08 -0.10 0.15", "W 2.19 0.81 -2.19", "W -0.10 -3.21 0.10", "W -3.23 -0.07 0.09", "W -0.09 -0.07 3.23", "W -0.06 3.06 -3.06", "W 3.06 3.06 0.06", "W -0.10 -3.25 -3.08", "W 3.08 -3.25 0.10"]}, "warnings_in_any_run_including_those_set_aside": {"cutoff_below_recommended": "The cutoff of 420 eV is below the recommended 500 eV."}, "run_times": ["a stretch of the search, which is many r²SCAN relaxations and elastic bands, in our DFT code, 2 runs (127 atoms): 1,652 to 6,356 s each on 32 vCPUs (AMD EPYC).", "r²SCAN single point, at the higher cutoff and on the finer mesh, in our DFT code, 4 runs (127 atoms): 308 to 419 s each on 16 vCPUs (AMD EPYC).", "r²SCAN single point, at the higher cutoff and on the finer mesh, in our DFT code, 4 runs (127 atoms): 499 to 651 s each on 32 vCPUs (AMD EPYC, Intel Xeon).", "r²SCAN relaxation and single point of a cell without the pair, in our DFT code, 3 runs (127 to 128 atoms): 449 to 542 s each on 16 vCPUs (AMD EPYC).", "r²SCAN relaxation and single point of a cell without the pair, in our DFT code, 3 runs (127 to 128 atoms): 555 to 635 s each on 32 vCPUs (AMD EPYC)."]}